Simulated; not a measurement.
{"material": "amorphous Nb₀.₉Si₀.₁O₂.₄₅ on GaN", "family": "amorphous insulators on GaN and silicon carbide", "design": {"channel": "GaN", "host": "Nb", "guest": "Si", "share": 0.1, "nitrogen": 0}, "what": "one cell of amorphous Nb₀.₉Si₀.₁O₂.₄₅", "formula": "Nb26O71Si3", "method": "Quenched from the melt with the learned potential PET-MAD, which also gave the vibrations, and relaxed with its cell in r²SCAN (our DFT code). The gap with vibrations is from one snapshot, so its difference from the gap at rest is noisy. A gap is at Γ. It passes over one filled level for every 20 anions, and up to as many empty ones that are spread over fewer than ten atoms. Our DFT code is version 0.2.0, and VASP is version 6.6.1, in our patched build r10. PET-MAD gives forces in two ways, as the gradient of its energy and by a quicker direct prediction, which needn't agree with it. This cell was quenched with the gradient, and the glasses in the method's own check against measurements with the direct forces. The optical permittivity is from r²SCAN in VASP.", "check_against_measurements": {"summary": "Barriers for holes were compared with 18 photoemission values from three groups, mostly of simple oxides on GaN. A change of insulator within one group's values was 0.63 eV off, against 1.03 eV for predicting no change, but among the metal oxides alone it was hardly better than predicting no change. Barriers for electrons failed the same check (1.6 eV off, no better than no change), and oxynitrides, the interface's own dipole and the other properties are unchecked.", "properties": {"barrier for holes": {"bar": "missed, with an error in a change of 0.63 eV, where 0.5 was allowed and predicting no change gives 1.03", "least_change_taken_as_resolved": "0.65 eV"}}, "failed": {"barrier for electrons": "an error in a change of 1.63 eV, against a bar of 0.50 and 1.60 for predicting no change"}}, "known_limit": "Against 12 measured cases on GaN and SiC, ten of this method's conduction edges were within about 0.8 eV, as often high as low. MgO's was about 3 eV too low, and that of an oxide of Al and Ti 1.5 eV too high. So a change in the barrier for electrons between insulators was no better than predicting none.", "caveats": ["By our own rule, a cell is partly crystallised if its cations' strongest Bragg peak is over half a perfect crystal's. Glassy ones have 0.15 to 0.4 of it, and some lie between.", "The hybrid's gaps of these glasses can miss those of real films by about 2 eV either way. Silica's is 9.9 eV against a measured 8.9 (Afanas'ev and Stesmans, 2000), and MgO's barriers on GaN are 2.3 eV for holes and 0.1 for electrons, against a measured 1.2 and 2.8 (Supardan and colleagues, 2019)."], "quench_ps": 13.8, "partly_crystallised": false, "density_g_cm3": 3.541, "optical_permittivity_zz": 3.917, "gap_ev": {"r2scan": 3.516, "hse06": 4.541, "dielectric_dependent_pbe0": 5.354, "dielectric_dependent_pbe0_with_vibrations": 4.942}, "cations": {"Nb": {"anions_around": 5.231, "median_bond_angstrom": 1.93}, "Si": {"anions_around": 4.0, "median_bond_angstrom": 1.62}}, "largest_force_left_ev_angstrom": 0.04, "structure_from_learned_potential": {"lattice_angstrom": [[12.011, 0.0, 0.0], [0.0, 12.011, 0.0], [0.0, 0.0, 12.011]], "sites_fractional": [["O", 0.4085, 0.154, 0.709], ["O", 0.0519, 0.6315, 0.8699], ["O", 0.463, 0.9774, 0.5756], ["Nb", 0.7851, 0.4404, 0.0176], ["Nb", 0.5323, 0.2449, 0.3803], ["O", 0.9315, 0.6074, 0.6817], ["O", 0.4564, 0.8656, 0.3235], ["Nb", 0.7896, 0.5174, 0.6852], ["O", 0.1289, 0.9742, 0.9588], ["O", 0.3051, 0.8722, 0.8536], ["Nb", 0.8149, 0.1384, 0.0055], ["O", 0.0527, 0.6571, 0.3452], ["O", 0.2081, 0.2022, 0.2978], ["Nb", 0.1215, 0.0837, 0.3655], ["O", 0.0512, 0.0964, 0.5151], ["O", 0.8073, 0.3888, 0.5981], ["O", 0.8124, 0.3314, 0.383], ["O", 0.9071, 0.018, 0.0617], ["O", 0.4539, 0.763, 0.707], ["O", 0.6766, 0.1187, 0.0643], ["Nb", 0.364, 0.4929, 0.4161], ["Nb", 0.3665, 0.7302, 0.8336], ["O", 0.9349, 0.2271, 0.7429], ["O", 0.2813, 0.2404, 0.5561], ["O", 0.0905, 0.0252, 0.2157], ["O", 0.7962, 0.4869, 0.8296], ["O", 0.6522, 0.5397, 0.0124], ["O", 0.627, 0.5198, 0.6809], ["Nb", 0.0602, 0.0624, 0.0648], ["O", 0.8103, 0.8202, 0.8392], ["Si", 0.7745, 0.2934, 0.5068], ["O", 0.2373, 0.5169, 0.9887], ["Nb", 0.0774, 0.5216, 0.968], ["O", 0.4491, 0.1454, 0.4487], ["Nb", 0.1674, 0.9477, 0.7972], ["Nb", 0.2287, 0.3769, 0.617], ["Nb", 0.1203, 0.5397, 0.2644], ["O", 0.6019, 0.9374, 0.7726], ["O", 0.4383, 0.6289, 0.4], ["Nb", 0.3374, 0.0903, 0.574], ["O", 0.4093, 0.4737, 0.5692], ["O", 0.2524, 0.047, 0.4438], ["Si", 0.2528, 0.2327, 0.1744], ["Nb", 0.0751, 0.2359, 0.8282], ["Nb", 0.5218, 0.6099, 0.0626], ["Nb", 0.9517, 0.1159, 0.6334], ["O", 0.762, 0.6277, 0.5486], ["O", 0.2528, 0.9943, 0.6665], ["O", 0.8934, 0.2132, 0.1419], ["O", 0.8854, 0.983, 0.6689], ["O", 0.8314, 0.1788, 0.5446], ["O", 0.5716, 0.771, 0.5105], ["O", 0.5513, 0.678, 0.1941], ["O", 0.0284, 0.4124, 0.2665], ["O", 0.0936, 0.5877, 0.1256], ["O", 0.9951, 0.1734, 0.9506], ["O", 0.3651, 0.3396, 0.9655], ["Nb", 0.7423, 0.7646, 0.4948], ["Nb", 0.5312, 0.7477, 0.3451], ["O", 0.0772, 0.3855, 0.8917], ["O", 0.4439, 0.7148, 0.9798], ["Si", 0.3177, 0.4284, 0.0495], ["O", 0.1444, 0.5245, 0.6587], ["O", 0.4461, 0.5671, 0.8254], ["O", 0.6976, 0.7643, 0.3461], ["O", 0.3788, 0.1895, 0.1602], ["O", 0.8936, 0.8157, 0.4716], ["O", 0.4663, 0.1441, 0.9457], ["O", 0.2299, 0.1991, 0.8461], ["O", 0.5813, 0.184, 0.2513], ["O", 0.7132, 0.8737, 0.6128], ["O", 0.3266, 0.379, 0.739], ["O", 0.0729, 0.0744, 0.7552], ["O", 0.4233, 0.4982, 0.1017], ["O", 0.9266, 0.5035, 0.0168], ["O", 0.2432, 0.6673, 0.7815], ["O", 0.4457, 0.3776, 0.3503], ["O", 0.9941, 0.1956, 0.3385], ["Nb", 0.0812, 0.6508, 0.7076], ["Nb", 0.5452, 0.872, 0.6417], ["O", 0.0969, 0.9088, 0.3893], ["O", 0.6399, 0.2805, 0.4922], ["O", 0.0886, 0.8288, 0.7593], ["O", 0.2712, 0.553, 0.2884], ["Nb", 0.0413, 0.7824, 0.4419], ["O", 0.4916, 0.9785, 0.1177], ["Nb", 0.4836, 0.4644, 0.7225], ["Nb", 0.7667, 0.938, 0.7726], ["O", 0.5217, 0.3357, 0.7969], ["Nb", 0.3919, 0.235, 0.8426], ["O", 0.1125, 0.7361, 0.5686], ["O", 0.7956, 0.4073, 0.1641], ["O", 0.789, 0.0642, 0.8677], ["O", 0.2505, 0.3697, 0.1534], ["Nb", 0.5127, 0.1169, 0.1013], ["O", 0.785, 0.2964, 0.9627], ["O", 0.1677, 0.1821, 0.0836], ["O", 0.2193, 0.4472, 0.4646], ["Nb", 0.9134, 0.3013, 0.2645], ["O", 0.1093, 0.3061, 0.6751]]}, "structure_after_r2scan": {"lattice_angstrom": [[11.954, 0.123, -0.443], [0.123, 12.09, 0.051], [-0.443, 0.051, 11.815]], "sites_fractional": [["O", 0.4184, 0.1614, 0.7153], ["O", 0.053, 0.6368, 0.8724], ["O", 0.4442, 0.9645, 0.5888], ["Nb", 0.7872, 0.4408, 0.0034], ["Nb", 0.5143, 0.2267, 0.3651], ["O", 0.9267, 0.6102, 0.676], ["O", 0.4138, 0.8196, 0.2952], ["Nb", 0.7791, 0.5206, 0.6755], ["O", 0.1418, 0.9708, 0.9577], ["O", 0.3136, 0.8758, 0.8395], ["Nb", 0.8182, 0.1397, 0.0038], ["O", 0.0492, 0.6607, 0.3433], ["O", 0.2061, 0.2053, 0.302], ["Nb", 0.1137, 0.089, 0.364], ["O", 0.0389, 0.0848, 0.518], ["O", 0.7925, 0.394, 0.5884], ["O", 0.8079, 0.3365, 0.3763], ["O", 0.9219, 0.0226, 0.0506], ["O", 0.4579, 0.7407, 0.7058], ["O", 0.6836, 0.1112, 0.0618], ["Nb", 0.3678, 0.4911, 0.4155], ["Nb", 0.3697, 0.7317, 0.8339], ["O", 0.9349, 0.2398, 0.7315], ["O", 0.2885, 0.2531, 0.5504], ["O", 0.0939, 0.032, 0.2136], ["O", 0.8016, 0.487, 0.8225], ["O", 0.6542, 0.5383, 0.9977], ["O", 0.6167, 0.5193, 0.6832], ["Nb", 0.077, 0.0671, 0.0557], ["O", 0.8279, 0.8305, 0.8482], ["Si", 0.7609, 0.2978, 0.4949], ["O", 0.2399, 0.5154, 0.9943], ["Nb", 0.0786, 0.5247, 0.9724], ["O", 0.4554, 0.1298, 0.4562], ["Nb", 0.1683, 0.9534, 0.7952], ["Nb", 0.2279, 0.384, 0.6078], ["Nb", 0.1236, 0.538, 0.2841], ["O", 0.6029, 0.9159, 0.778], ["O", 0.4768, 0.5965, 0.3948], ["Nb", 0.3403, 0.0973, 0.5811], ["O", 0.3921, 0.4813, 0.5785], ["O", 0.2465, 0.0523, 0.4511], ["Si", 0.2687, 0.2295, 0.1887], ["Nb", 0.0713, 0.2477, 0.8199], ["Nb", 0.5221, 0.6015, 0.0496], ["Nb", 0.9433, 0.1121, 0.6283], ["O", 0.7449, 0.635, 0.5438], ["O", 0.247, 0.0176, 0.6719], ["O", 0.8943, 0.2153, 0.1413], ["O", 0.8752, 0.9836, 0.6637], ["O", 0.8188, 0.1826, 0.5383], ["O", 0.5592, 0.7777, 0.4981], ["O", 0.5664, 0.6643, 0.1841], ["O", 0.0259, 0.4141, 0.2727], ["O", 0.0987, 0.5745, 0.1355], ["O", 0.0095, 0.1833, 0.9532], ["O", 0.3705, 0.339, 0.9753], ["Nb", 0.7355, 0.7753, 0.4905], ["Nb", 0.5245, 0.7328, 0.3301], ["O", 0.0774, 0.3906, 0.8888], ["O", 0.4387, 0.7236, 0.9879], ["Si", 0.3241, 0.4266, 0.0594], ["O", 0.1403, 0.5281, 0.6565], ["O", 0.4552, 0.5637, 0.8544], ["O", 0.6842, 0.7852, 0.3395], ["O", 0.4031, 0.1934, 0.2044], ["O", 0.8878, 0.8152, 0.4698], ["O", 0.4587, 0.1402, 0.9627], ["O", 0.233, 0.2003, 0.8437], ["O", 0.6059, 0.163, 0.2637], ["O", 0.7043, 0.8736, 0.613], ["O", 0.3268, 0.3818, 0.7438], ["O", 0.0645, 0.0801, 0.7585], ["O", 0.4336, 0.4941, 0.1105], ["O", 0.9301, 0.4993, 0.0154], ["O", 0.243, 0.6674, 0.7865], ["O", 0.4264, 0.3654, 0.3547], ["O", 0.9945, 0.2022, 0.346], ["Nb", 0.0765, 0.6526, 0.706], ["Nb", 0.5374, 0.8561, 0.6415], ["O", 0.0872, 0.9141, 0.3866], ["O", 0.6262, 0.2871, 0.471], ["O", 0.0901, 0.8357, 0.753], ["O", 0.2777, 0.5683, 0.2927], ["Nb", 0.0353, 0.7879, 0.4371], ["O", 0.5084, 0.9727, 0.1364], ["Nb", 0.4799, 0.4657, 0.739], ["Nb", 0.7657, 0.9395, 0.7737], ["O", 0.5257, 0.3397, 0.8127], ["Nb", 0.3872, 0.2364, 0.8513], ["O", 0.1111, 0.738, 0.5674], ["O", 0.797, 0.408, 0.1553], ["O", 0.7865, 0.0728, 0.8586], ["O", 0.2609, 0.3643, 0.1599], ["Nb", 0.5296, 0.1088, 0.1148], ["O", 0.7849, 0.2957, 0.9537], ["O", 0.2035, 0.1657, 0.085], ["O", 0.2077, 0.4569, 0.4484], ["Nb", 0.9086, 0.3107, 0.2625], ["O", 0.1152, 0.3097, 0.6675]]}, "run_times": ["r²SCAN and HSE06 on the channel's crystal in our DFT code (4 atoms): 11 s on 16 vCPUs (Intel Xeon).", "melt and quench of the insulator on the channel with PET-MAD, 10 runs (284 atoms): 726 to 4,429 s each on 16 vCPUs (AMD EPYC, Intel Xeon).", "r²SCAN relaxation of the stack in our DFT code, 10 runs (374 atoms): 495 to 721 s each on 16 vCPUs (AMD EPYC).", "melt, quench and vibrations of the glass with PET-MAD, on its energy's gradient, 6 runs (100 atoms): 3,051 to 4,441 s each on 4 vCPUs (AMD EPYC).", "r²SCAN relaxation of the glass in our DFT code, 6 runs (100 atoms): 142 to 610 s each on 16 vCPUs (AMD EPYC, Intel Xeon).", "levels of the glass in our DFT code, once with HSE06 and twice with dielectric-dependent PBE0, 6 runs (100 atoms): 265 to 625 s each on 16 vCPUs (AMD EPYC, Intel Xeon)."]}